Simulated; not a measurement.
{"formula": "MgHgO2", "space_group": "R-3m", "property": "Seebeck coefficient against doping and temperature", "of": {"carriers": "electrons"}, "method": {"name": "Boltzmann equation at a constant relaxation time, on HSE06's bands with spin–orbit coupling, as our own script fitted them to its levels and r²SCAN's", "program": "The DFT code and BoltzTraP2 26.3.1"}, "notes": ["BoltzTraP2 interpolated the bands from 418 k-points that symmetry leaves distinct, and misses further points near the edges by about 2 meV.", "Each mass is that of one parabolic band with as many electrons and the same conductivity or Seebeck coefficient.", "The values without an axis are for grains of all orientations side by side.", "While one sign of carrier conducts, the coefficient depends on how the relaxation time changes with energy, and not on its length. The second set of values has scattering in proportion to the density of states, which in doped crystals missed measurements by more, nearly always falling short, and sometimes had the wrong sign.", "The highest power factor is sought among the dopings of 10¹⁷ to 10²¹ per cm³ that give the coefficient the carriers' own sign, and leave the Fermi level within 0.5 eV of the gap.", "Doping only moves the Fermi level in the static crystal's bands, which is crude at 10²¹ per cm³. Phonon drag and polarons are left out, and whether the crystal can be so doped or so heated isn't calculated.", "The remaining notes are on the crystal's structure and ground state.", "The gap in r²SCAN is typically 20 to 30% too narrow, by our tests.", "With spin–orbit coupling a gap in r²SCAN is usually too narrow, so it needn't be nearer the real one than the gap without."], "caution": "Some of these results are doubtful; see the notes after them.", "structure": {"cell": {"a": 3.199, "c": 18.042}, "sites": [["Mg", "3a", 0, 0, 0], ["Hg", "3b", 0, 0, 0.5], ["O", "6c", 0, 0, 0.3905]], "relaxed_in": "r²SCAN", "starting_structure": "a calculated one, made by putting other elements into a structure from the Materials Project or the Crystallography Open Database and relaxing it with the learned potential PET-OMat"}, "values": {"net_doping_per_cm3": [1e+18, 1e+19, 1e+20, 1e+21], "seebeck_coefficient_microvolt_per_K": {"300 K": [-570, -372, -181, -45], "600 K": [-647, -449, -254, -85], "900 K": [-693, -495, -298, -117]}, "seebeck_coefficient_with_scattering_by_density_of_states_microvolt_per_K": {"300 K": [-533, -336, -154, -25], "600 K": [-613, -416, -221, -60], "900 K": [-658, -460, -264, -89]}, "seebeck_coefficient_by_axis_microvolt_per_K": {"a": {"300 K": [-571, -373, -181, -46], "600 K": [-648, -450, -255, -86], "900 K": [-694, -496, -299, -118]}, "c": {"300 K": [-563, -365, -175, -33], "600 K": [-637, -438, -242, -68], "900 K": [-678, -480, -283, -101]}}, "conductivity_over_relaxation_time_1e18_per_ohm_m_s": {"300 K": [0.064, 0.64, 6.3, 57], "600 K": [0.061, 0.61, 6.1, 56], "900 K": [0.059, 0.59, 5.8, 54]}, "conductivity_over_relaxation_time_by_axis_1e18_per_ohm_m_s": {"a": {"300 K": [0.086, 0.86, 8.6, 78], "600 K": [0.083, 0.83, 8.3, 77], "900 K": [0.08, 0.8, 8.0, 74]}, "c": {"300 K": [0.019, 0.19, 1.9, 15], "600 K": [0.017, 0.17, 1.7, 14], "900 K": [0.016, 0.16, 1.5, 13]}}, "fermi_level_above_the_conduction_band_bottom_eV": {"300 K": [-0.11, -0.05, 0.02, 0.2], "600 K": [-0.27, -0.15, -0.02, 0.19], "900 K": [-0.45, -0.27, -0.08, 0.18]}, "conductivity_mass_in_electron_masses": {"300 K": [0.44, 0.44, 0.45, 0.49], "600 K": [0.46, 0.46, 0.46, 0.51], "900 K": [0.48, 0.48, 0.48, 0.52]}, "seebeck_mass_in_electron_masses": {"300 K": [1.8, 1.8, 1.7, 1.5], "600 K": [1.6, 1.6, 1.6, 1.5], "900 K": [1.6, 1.6, 1.5, 1.4]}, "highest_power_factor_over_relaxation_time_1e10_W_per_m_K2_s": {"300 K": 21, "600 K": 49, "900 K": 78}, "doping_at_that_power_factor_per_cm3": {"300 K": 1e+20, "600 K": 4e+20, "900 K": 6e+20}, "seebeck_coefficient_at_that_power_factor_microvolt_per_K": {"300 K": -154, "600 K": -153, "900 K": -158}, "gap_of_these_bands_eV": 3.08}, "ground_state": {"method": "r²SCAN", "program": "dft", "energy_above_hull_meV_per_atom": 0, "magnetic_order": "none"}, "notes_on_the_results": {"notes": ["The bands are r²SCAN's, corrected by a fit to HSE06's own levels at 62 k-points. Near the edges the fit misses a point that is left out of it by about 2 meV, on average.", "The bands have a gap of 3.08 eV, against a gap of 2.27 eV in r²SCAN with spin–orbit coupling.", "Within 0.3 eV of their bottom, the conduction bands have minima at a point near k = (0.48, 0, 0.95) (6 valleys). Here k is in the reciprocal axes of the conventional cell. Valleys with a barrier of under 15 meV between them count as one."], "on_the_method": {"known_error": "In our only tests with gaps over 1 eV in r²SCAN, on three oxides and TiCoSb, whose gaps reach 2.2 eV, it fell short of all 14 measured coefficients, typically by a third."}}, "run_times": {"this_property": ["r²SCAN+SOC single point with band energies, 4 runs (4 atoms, 196 k-points): from 5 s (bands at 23 k-points) to 14 s (bands at 80 k-points) on 4 vCPUs (AMD EPYC), summing to 33 s.", "r²SCAN+SOC single point with band energies, 2 runs (4 atoms, 196 k-points): 7 s (bands at 198 k-points) and 9 s (bands at 168 k-points) on 16 vCPUs (AMD EPYC).", "Gaussian-process model of a hybrid's correction to the bands, 3 runs: 1 s each on 4 vCPUs (AMD EPYC), summing to 3 s.", "HSE06+SOC single point with band energies, 2 runs (4 atoms, 100 k-points, light settings): 23 s (bands at 20 k-points) and 32 s (bands at 28 k-points) on 16 vCPUs (AMD EPYC).", "BoltzTraP2, band interpolation and Boltzmann transport (4 atoms, 5 bands, 418 irreducible k-points): 6 s on 4 vCPUs (AMD EPYC).", "BoltzTraP2, band interpolation and search for valleys (4 atoms, 5 bands, 418 irreducible k-points): 5 s on 4 vCPUs (AMD EPYC).", "Together these used 22 vCPU-minutes."]}}